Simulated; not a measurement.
{"formula": "CaNiP2O7", "space_group": "P-1", "property": "altermagnetism and spin splitting", "method": {"name": "r²SCAN+U (U = 2.4 eV on Ni)", "program": "dft", "known_error": "Its classing of a given order agreed with a second analysis for all 137 antiferromagnets in our tests, so it is as sure as the calculated order and structure."}, "notes": ["The remaining notes are on the crystal's structure and ground state.", "In our tests on oxides of divalent Mn or Ni, the gap in r²SCAN with a U was mostly too narrow, by up to 1.8 eV.", "r²SCAN+U can choose the wrong magnetic order, or give one to a crystal that really has none."], "caution": "The crystal's structure or ground state is in some doubt; see the notes after the results.", "structure": {"cell": {"a": 6.498, "b": 6.474, "c": 6.453, "alpha": 80.73, "beta": 83.99, "gamma": 68.14}, "sites": [["Ca", "2i", 0.2562, 0.2799, 0.4102], ["Ni", "2i", 0.2179, 0.9071, 0.8596], ["P", "2i", 0.2396, 0.7896, 0.3663], ["P", "2i", 0.3409, 0.3603, 0.8889], ["O", "2i", 0.1259, 0.9612, 0.1814], ["O", "2i", 0.1092, 0.6504, 0.473], ["O", "2i", 0.1884, 0.596, 0.9135], ["O", "2i", 0.25, 0.2212, 0.783], ["O", "2i", 0.3156, 0.8988, 0.5229], ["O", "2i", 0.4522, 0.2296, 0.0914], ["O", "2i", 0.459, 0.6075, 0.2756]], "relaxed_in": "r²SCAN+U (U = 2.4 eV on Ni)", "starting_structure": "a calculated one from the Materials Project"}, "values": {"is_altermagnet": false, "largest_spin_moment_within_a_sphere_μB": 1.74}, "ground_state": {"method": "r²SCAN+U", "program": "dft", "energy_above_hull_meV_per_atom": 6, "magnetic_order": "antiferromagnetic"}, "notes_on_the_results": {"notes": ["In the calculated order, spins are parallel out to 4.85 Å, and opposed in all of the Ni–Ni pairs at 5.33 Å and in all at 5.42 Å. The real crystal's pattern can be another.", "It isn't an altermagnet, since a translation takes one spin's atoms to the other's, which makes the two spins' bands the same at every k-point. None of the orders that were searched is one.", "The remaining notes are on the crystal's structure and ground state.", "The crystal's relaxation moved far from the starting structure."]}}